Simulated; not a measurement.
{"formula": "KPbLaBr6", "space_group": "P-31c", "property": "Bader charges", "method": {"name": "r²SCAN+rVV10, with Bader's analysis of the density", "program": "our DFT code", "known_error": "In our tests on over 100 crystals, our DFT code's and VASP's mean charges of an element differed by 0.01 e in the median, and by about 0.3 e at most, in perchlorates, where our DFT code's match a calculation with all the electrons."}, "notes": ["A Bader charge is not an oxidation state: in a salt it's usually smaller, and in an alloy it also counts how the atoms share the space.", "Our own script averages the atoms' charges, and gives any maximum of the density on a bond between two like atoms of a non-metal or metalloid to those atoms.", "The values leave out spin–orbit coupling.", "The remaining notes are on the crystal's structure and ground state.", "Without spin–orbit coupling, the gap in r²SCAN+rVV10 of a halide of Tl or Pb is typically about 10% too narrow.", "With spin–orbit coupling a gap in r²SCAN+rVV10 is usually too narrow, so it needn't be nearer the real one than the gap without."], "values": {"mean_charges_e": {"K": 0.86, "Pb": 1.22, "La": 2.02, "Br": -0.68}, "mean_basin_volumes_Å3": {"K": 22.4, "Pb": 25.3, "La": 21.8, "Br": 44.3}}, "structure": {"cell": {"a": 7.709, "c": 13.416}, "sites": [["K", "2b", 0, 0, 0], ["Pb", "2c", "1/3", "2/3", 0.25], ["La", "2d", "2/3", "1/3", 0.25], ["Br", "12i", 0.0075, 0.364, 0.6257]], "relaxed_in": "r²SCAN+rVV10", "starting_structure": "a calculated one from the Alexandria database"}, "ground_state": {"method": "r²SCAN+rVV10", "program": "our DFT code", "energy_above_hull_meV_per_atom": 67, "magnetic_order": "none"}, "notes_on_the_results": {"notes": ["The basins leave out 3% of the cell, where the density is under 0.001 electrons per bohr³."]}, "run_times": {"this_property": ["Our DFT code, r²SCAN+rVV10 single point with Bader charges (18 atoms, 75 k-points): 17 s on 16 vCPUs (Intel Xeon)."]}}